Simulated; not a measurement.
{"formula": "Sc5Ru4Cu", "space_group": "P4/mmm", "property": "orbital make-up of the electronic states", "method": {"name": "r²SCAN, with Löwdin's projections of the states", "program": "our DFT code", "known_error": "In our tests on 61 crystals, our DFT code and VASP agreed within 0.05 eV on a centre and 1 point on a share nine times in ten, but another choice of orbitals often changes a share by 10 to 60% of itself, and typically moves a centre by 0.1 eV, or by 0.3 for an early metal's d and 0.7 for a metal's p."}, "notes": ["Our DFT code projects the states on free atoms' orbitals, made orthogonal by Löwdin's method, and our own script averages over energy, so counts and shares are approximate.", "A shell's centre is the mean energy of the middle 80% of its filled states, over all its element's atoms, and its marks are the means around their 10% and 90% points. Its count includes its share of the bonds, so a formally empty shell has one too.", "Energies are from the Fermi level, and states are counted down to −12 eV, or −17 for Sc 3d. A shell may have gaps between its marks, so its centre is a mean and needn't be a level. Weight in a distant band can pull a mark far out, and the centre too.", "Densities of states are of both spins, and are converged to about 5%, except beside narrow peaks and in dips. Those at the Fermi level are averaged over about 0.1 eV, so beside a steep edge they take in its tail.", "The rest of the states lies in shells that aren't named, such as most elements' outer s, or in no orbital, as between the atoms. Most metals' empty p shells aren't projected on, so their neighbours' counts and shares take in part of that weight.", "The d shell of Sc is wide enough to take in part of the neighbours' states, so its weight in the filled states and at the Fermi level can be too high."], "structure": {"cell": {"a": 3.217, "c": 15.88}, "sites": [["Sc", "1a", 0, 0, 0], ["Sc", "2g", 0, 0, 0.1985], ["Sc", "2g", 0, 0, 0.3945], ["Ru", "2h", 0.5, 0.5, 0.1008], ["Ru", "2h", 0.5, 0.5, 0.304], ["Cu", "1d", 0.5, 0.5, 0.5]], "relaxed_in": "r²SCAN", "starting_structure": "a calculated one from the Alexandria database"}, "values": {"filled_shells": {"Sc 3d": {"electrons_per_atom": 1.8, "centre_eV": -1.9, "lower_mark_eV": -3.5, "upper_mark_eV": -0.4}, "Ru 4d": {"electrons_per_atom": 7.6, "centre_eV": -1.78, "lower_mark_eV": -3.1, "upper_mark_eV": -0.6}, "Cu 3d": {"electrons_per_atom": 9.7, "centre_eV": -3.42, "lower_mark_eV": -3.9, "upper_mark_eV": -2.7}}, "states_at_the_fermi_level_per_eV_per_atom": 0.52, "mean_states_per_eV_per_atom_in_ranges_from_the_fermi_level": {"−1.5 to 0 eV": 1.17, "−0.3 to 0 eV": 0.62, "0 to 0.3 eV": 0.53, "0 to 1.5 eV": 0.42}, "shares_at_the_fermi_level_percent": {"Sc 3d": 43, "Ru 4d": 27, "Cu 3d": 1, "the rest": 29}, "states_at_the_fermi_level_per_eV_per_atom_of_its_element": {"Sc 3d": 0.45, "Ru 4d": 0.35, "Cu 3d": 0.055}}, "ground_state": {"method": "r²SCAN", "program": "our DFT code", "energy_above_hull_meV_per_atom": 14, "magnetic_order": "none"}, "notes_on_the_results": {"notes": ["Within 1.5 eV of the Fermi level the density of states, per eV and atom and averaged over about 0.1 eV, is highest (1.63) at −1.00 eV. Within 1.5 eV of the Fermi level it is lowest (0.26) at +1.00 eV."]}, "run_times": {"this_property": ["Our DFT code, r²SCAN single point with density of states (10 atoms, 363 k-points, 2,000-point k-mesh for the density of states): 18 s on 16 vCPUs (AMD EPYC)."]}}